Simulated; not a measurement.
{"property": "core-level binding energies and their shifts (XPS)", "surface": "Si(100)-(2×1), with one F on each dimer atom", "species": "RuO4 (ruthenium tetroxide), after a reaction on the surface. It is split into O2Ru (bonded to the surface's Si) and 2 × O (bonded to the surface's Si). Within the adsorbate 2 Ru–O bonds opened. Within the slab 3 Si–Si bonds opened.", "structure_from": "r²SCAN+rVV10 in our DFT code relaxed it, after a search with a learned potential. That search was for the whole adsorbate and met this product on the way, so other products may lie lower, and the barrier to it wasn't calculated. In that functional it lies at -7.71 eV from the clean slab and the free adsorbate.", "series": ["Core levels of the products of the adsorption of RuO4 on Si(100), changing how the surface is ended"], "slab": "The slab was cut from the bulk crystal, with 7 atomic layers and an H-capped back. The lowest 2 layers and their H are held. Here its cell has 56 Si, 16 H, 8 F, Ru and 4 O in all, on 1.18 nm², which makes 0.85 of the added species per nm².", "definition": "A binding energy is the energy that takes one electron out of that atom's core shell, with the other electrons relaxed and the nuclei held, as in the main line of an X-ray photoelectron spectrum (XPS). It counts from the clean face's vacuum level, with the substrate's own lines held where they are on the clean face, as spectra are aligned in practice. A measured spectrum counts from the sample's Fermi level, and so lies several eV lower, so it's the distances between the lines here, the substrate's included, that compare with one. A shift is this line less the other, so that a positive one is a higher binding energy. Its initial-state part is the change in the depth of the shell's Kohn–Sham level without a hole, and its final-state part is the rest, which is negative where the hole is better screened. Satellites, multiplets and vibrations are left out.", "method": "Plane-wave PAW DFT in VASP 6.6.1, in r²SCAN, HSE06 and PBEsol, all on that one structure, with a cutoff of 450 eV, real-space projectors, Gaussian smearing of 0.05 eV, a shifted 2×2 mesh, and the Coulomb kernel cut off across the vacuum. The PAW files are Si_GW, H, F, Ru and O. Each energy is the difference of two self-consistent total energies, with and without the hole (ΔSCF). The hole is spherical and has no spin, and the rest of the core is frozen. The runs have no spin. The electron leaves the slab. Our own classical correction turns the thin slab, with a hole in every cell, into a thick solid with one hole. It treats the hole as a charge in a layered dielectric (after Komsa and Pasquarello, Phys. Rev. Lett. 110, 095505, 2013), whose permittivity is the slab's own answer to a field in r²SCAN. With a hole the bands' fillings are held, with few or no empty bands, so VASP's warnings of too few bands and of their order are expected. The energy is minimised until a step gains under 3 meV, or for at most 16 steps (twice, if those still gain over 30), in PBEsol from the ground state's orbitals, and then in each other functional from the last one's. That aims at the state which grows out of the ground state, though where the hole pulls an empty level down, electrons can drift into it. HSE06 took one point of that mesh, plus r²SCAN's change from there to the whole mesh. Charges are Bader's, from critic2, and count the hole's own. They're only a rough guide to a shift, since a hole makes its atom's basin swell, and the border between two atoms of one element moves easily. So a species' gain of Bader electrons overstates what the hole draws from the slab, most of all where its atom is bonded to the surface. A bond here is a distance within about 0.4 Å of the sum of two covalent radii.", "scale": "The calculation gives only differences, so each functional is made to match one measured line of each element, which no shift depends on: Ru 3d5/2 at 280 eV from the Fermi level in ruthenium (as given by the X-Ray Data Booklet), with HSE06 made to match r²SCAN on RuCp2 gas instead; O 1s at 539.9 eV in H2O gas (as given by Ozaki et al., 2016); Si 2p3/2 at 107.1 eV in SiH4 gas (our estimate from the 107.3 eV that Ozaki et al., 2016 give for Si 2p, which we take for the doublet's centre). ", "known_errors": "Our lab check was on bare and ended faces of Si, Ge, diamond and SiC, small organic molecules on Si and Ge, and bare III–V faces. r²SCAN missed 31 measured shifts between two lines of one element in one sample by 0.12 eV on average, or 25% of their mean size (HSE06 by 0.12 eV and PBEsol by 0.14 eV), and by 0.6 at most, and had the right sign in 24 of the 25 of 0.2 eV or more. It missed 6 distances between lines of unlike elements by 0.17 eV on average, or 0.06% (HSE06 by 0.16 eV and PBEsol by 0.24 eV), and by 0.3 at most. In a change of those from one species or surface to another it missed by 0.23 eV, or 25% of the changes' mean size. That met our own marks. It had no case like this one, with such a species on this sort of substrate, so these values' errors may be larger. A transition metal's own line in a compound is less sure: r²SCAN missed 6 measured shifts of Ti, Cr, Fe and Co between gases by 0.45 eV on average, or 18% (HSE06 by 0.30 eV). The scale of Ru is set in a metallic crystal, and carries over to other materials less well. On such scales r²SCAN's binding energies of gases were off from measurements by -0.1 to +0.1 eV for Sn, -1.2 to -0.3 eV for Ti, -1.1 to -0.3 eV for Cr, +0.3 to +0.4 eV for Fe and +0.2 to +0.9 eV for Co (at most 0.3%), and no other element was tested. A distance between such a line and another element's has that error too, and shifts between like compounds should be surer. On the molecules by which we chose the PAW files, r²SCAN's shifts differed on average from those of all-electron PySCF, whose whole core relaxes, by 0.34 eV for Ru (5%; 3 molecules; 0.07 eV in the final-state part alone), 0.03 eV for O (2%; 8 molecules; 0.05 eV in the final-state part alone) and 0.18 eV for Si (7%; 6 molecules; 0.11 eV in the final-state part alone). In tests on a few insulators and semiconductors, a line moved by 0.03 eV on average and 0.16 at most with the holes twice as far apart, at the same coverage (21 holes, in PBEsol); by 0.03 eV on average and 0.10 at most with a thicker slab (9 holes, in PBEsol); by 0.01 eV on average and 0.08 at most with a finer k-mesh (15 holes, in PBEsol); by 0.03 eV on average and 0.13 at most with a cutoff of 600 eV and exact projectors (9 holes, in r²SCAN). No shift of a surface species from a free molecule was checked against measurements, and such a one also has the error of the face's vacuum level. The lines are for this coverage, and include the field of the species in the other cells. In three PBEsol tests outside metals, a quarter of the coverage moved a line by 0.14 to 0.37 eV, or 14 to 27% of the species' change to the vacuum level. A line also depends on its structure: bonds 0.02 Å shorter moved one molecule's Hf 4f by 0.22 eV.", "substrate": {"about": "Its own lines are of a hole on one atom near the clean slab's middle, which is only 6 Å under its outermost atoms, moved by their initial-state shifts to the mean of that element's atoms there.", "binding_energy_eV": {"Si 2p3/2": {"r²SCAN": 105.54, "HSE06": 105.72, "PBEsol": 105.63}}, "standard_deviation_of_those_atoms'_levels_in_r²SCAN_eV": {"Si": 0.11}, "electronic_permittivity_in_the_slab's_middle_in_r²SCAN": 11.5, "change_of_the_vacuum_level_from_the_clean_face's_in_r²SCAN_eV": 0.02}, "lines": [{"line": "Ru 3d5/2", "atom": "Ru1", "which_is": "Ru in O2Ru, bonded to 2 O, and to 2 Si of the surface", "atoms_like_it_with_itself": 1, "bond_lengths_ang": {"O": [1.66, 1.79], "surface Si": [2.33, 2.41]}, "height_over_the_clean_face's_outermost_heavy_atom_ang": -0.7, "doubt": "Its energy was slow to settle, probably as electrons drifted into a level that the hole pulls down. So every functional's value may include some or all of that transfer, and a measured line may be split, or lie higher. ", "binding_energy_eV": {"r²SCAN": 288.35, "HSE06": 288.67, "PBEsol": 287.82}, "shifts": [{"from": "free RuO4's Ru bonded to 4 O", "eV": {"r²SCAN": -7.31, "HSE06": -7.54, "PBEsol": -7.02}, "initial-state_part_in_r²SCAN_eV": -3.49, "final-state_part_in_r²SCAN_eV": -3.82}], "in_r²SCAN": {"bader_charge_without_and_with_the_hole_e": [0.43, 0.18], "species'_gain_of_bader_electrons_with_the_hole": 0.97, "correction_for_the_hole's_images_already_included_eV": 2.24}}, {"line": "O 1s", "atom": "O2", "which_is": "O in O2Ru, bonded to Ru, and to Si of the surface", "atoms_like_it_with_itself": 1, "bond_lengths_ang": {"Ru": [1.79], "surface Si": [1.8]}, "height_over_the_clean_face's_outermost_heavy_atom_ang": -1.2, "doubt": "Its energy was slow to settle, probably as electrons drifted into a level that the hole pulls down. So every functional's value may include some or all of that transfer, and a measured line may be split, or lie higher. ", "binding_energy_eV": {"r²SCAN": 537.0, "HSE06": 537.11, "PBEsol": 537.08}, "shifts": [{"from": "free RuO4's O bonded to Ru", "eV": {"r²SCAN": -2.31, "HSE06": -2.27, "PBEsol": -2.34}, "initial-state_part_in_r²SCAN_eV": 0.32, "final-state_part_in_r²SCAN_eV": -2.63}], "in_r²SCAN": {"bader_charge_without_and_with_the_hole_e": [-1.09, -0.76], "species'_gain_of_bader_electrons_with_the_hole": 0.6, "correction_for_the_hole's_images_already_included_eV": 2.31}}, {"line": "O 1s", "atom": "O3", "which_is": "O, bonded to 2 Si of the surface", "atoms_like_it_with_itself": 2, "bond_lengths_ang": {"surface Si": [1.64, 1.64]}, "height_over_the_clean_face's_outermost_heavy_atom_ang": -0.9, "binding_energy_eV": {"r²SCAN": 537.8, "HSE06": 537.8, "PBEsol": 537.76}, "shifts": [{"from": "free RuO4's O bonded to Ru", "eV": {"r²SCAN": -1.52, "HSE06": -1.58, "PBEsol": -1.66}, "initial-state_part_in_r²SCAN_eV": -0.53, "final-state_part_in_r²SCAN_eV": -0.99}], "in_r²SCAN": {"bader_charge_without_and_with_the_hole_e": [-1.61, -0.93], "species'_gain_of_bader_electrons_with_the_hole": 0.28, "range_of_the_like_atoms'_initial-state_shifts_from_this_one_eV": [0.0, 0.06], "correction_for_the_hole's_images_already_included_eV": 2.38}}, {"line": "O 1s", "atom": "O4", "which_is": "O in O2Ru, bonded to Ru", "atoms_like_it_with_itself": 1, "bond_lengths_ang": {"Ru": [1.66]}, "height_over_the_clean_face's_outermost_heavy_atom_ang": 0.6, "doubt": "Its energy was slow to settle, probably as electrons drifted into a level that the hole pulls down. So every functional's value may include some or all of that transfer, and a measured line may be split, or lie higher. ", "binding_energy_eV": {"r²SCAN": 536.49, "HSE06": 536.65, "PBEsol": 536.53}, "shifts": [{"from": "free RuO4's O bonded to Ru", "eV": {"r²SCAN": -2.83, "HSE06": -2.74, "PBEsol": -2.89}, "initial-state_part_in_r²SCAN_eV": 0.59, "final-state_part_in_r²SCAN_eV": -3.42}], "in_r²SCAN": {"bader_charge_without_and_with_the_hole_e": [-0.56, -0.44], "species'_gain_of_bader_electrons_with_the_hole": 0.85, "correction_for_the_hole's_images_already_included_eV": 2.3}}, {"line": "Si 2p3/2", "atom": "Si5", "which_is": "surface Si bonded to F and Si, and to O and Ru of the species", "atoms_like_it_with_itself": 1, "bond_lengths_ang": {"F": [1.59], "Si": [2.36], "species O": [1.62], "species Ru": [2.33]}, "height_over_the_clean_face's_outermost_heavy_atom_ang": -0.8, "binding_energy_eV": {"r²SCAN": 107.56, "HSE06": 107.83, "PBEsol": 107.4}, "shifts": [{"from": "the substrate's own line", "eV": {"r²SCAN": 2.01, "HSE06": 2.11, "PBEsol": 1.76}, "initial-state_part_in_r²SCAN_eV": 1.24, "final-state_part_in_r²SCAN_eV": 0.77}], "in_r²SCAN": {"bader_charge_without_and_with_the_hole_e": [2.01, 1.37], "correction_for_the_hole's_images_already_included_eV": 2.36}}, {"line": "Si 2p3/2", "atom": "Si6", "which_is": "surface Si bonded to 3 Si, and to Ru of the species", "atoms_like_it_with_itself": 1, "bond_lengths_ang": {"Si": [2.35, 2.36, 2.41], "species Ru": [2.41]}, "height_over_the_clean_face's_outermost_heavy_atom_ang": -2.6, "binding_energy_eV": {"r²SCAN": 105.65, "HSE06": 105.93, "PBEsol": 105.73}, "shifts": [{"from": "the substrate's own line", "eV": {"r²SCAN": 0.11, "HSE06": 0.21, "PBEsol": 0.09}, "initial-state_part_in_r²SCAN_eV": 0.1, "final-state_part_in_r²SCAN_eV": 0.01}], "in_r²SCAN": {"bader_charge_without_and_with_the_hole_e": [0.17, -1.14], "correction_for_the_hole's_images_already_included_eV": 2.27}}, {"line": "Si 2p3/2", "atom": "Si7", "which_is": "surface Si bonded to F and 2 Si, and to O of the species", "atoms_like_it_with_itself": 3, "bond_lengths_ang": {"F": [1.59], "Si": [2.34, 2.34], "species O": [1.63]}, "height_over_the_clean_face's_outermost_heavy_atom_ang": -1.4, "binding_energy_eV": {"r²SCAN": 107.46, "HSE06": 107.62, "PBEsol": 107.34}, "shifts": [{"from": "the substrate's own line", "eV": {"r²SCAN": 1.92, "HSE06": 1.9, "PBEsol": 1.7}, "initial-state_part_in_r²SCAN_eV": 1.06, "final-state_part_in_r²SCAN_eV": 0.86}], "in_r²SCAN": {"bader_charge_without_and_with_the_hole_e": [1.59, 0.93], "range_of_the_like_atoms'_initial-state_shifts_from_this_one_eV": [-0.09, 0.02], "correction_for_the_hole's_images_already_included_eV": 2.33}}, {"line": "Si 2p3/2", "atom": "Si8", "which_is": "surface Si bonded to F and 3 Si, and to O of the species", "atoms_like_it_with_itself": 1, "bond_lengths_ang": {"F": [1.61], "Si": [2.36, 2.4, 2.55], "species O": [1.8]}, "height_over_the_clean_face's_outermost_heavy_atom_ang": -1.4, "binding_energy_eV": {"r²SCAN": 106.92, "HSE06": 107.07, "PBEsol": 106.88}, "shifts": [{"from": "the substrate's own line", "eV": {"r²SCAN": 1.38, "HSE06": 1.35, "PBEsol": 1.25}, "initial-state_part_in_r²SCAN_eV": 0.94, "final-state_part_in_r²SCAN_eV": 0.44}], "in_r²SCAN": {"bader_charge_without_and_with_the_hole_e": [1.53, 0.5], "correction_for_the_hole's_images_already_included_eV": 2.33}}], "agreement_of_the_functionals": {"shifts_whose_sign_they_agree_on": 7, "shifts_whose_sign_they_disagree_on": 0, "other_shifts_within_0.1_eV_of_zero_in_one_or_more": 1, "their_mean_span": "0.21 eV, or 9% of the shifts' mean size"}, "clean_face's_top_atoms'_binding_energies_in_r²SCAN_eV": ["Si bonded to F and 3 Si, 1.5 Å deep: 106.64", "Si bonded to 4 Si, 2.7 Å deep: 105.44"], "structure": {"about": "In Å, with z along the outward normal. The atoms with lines are numbered, and the rest of the species and the slab's nearest atoms follow.", "cell_ang": [[10.872, 0.0, 0.0], [0.0, 10.872, 0.0], [0.0, 0.0, 22.0]], "atoms": ["Ru1 0.00 0.00 0.00", "O2 -1.64 0.50 -0.53", "O3 4.08 -0.01 -0.24", "O4 1.03 0.08 1.30", "Si5 -0.05 -2.33 -0.17", "Si6 1.39 0.13 -1.96", "Si7 2.52 -4.03 -0.78", "Si8 -3.04 1.60 -0.73", "O 1.44 -2.98 -0.15", "F -0.74 -2.85 1.15", "F 3.26 -4.77 0.42", "F -3.27 1.66 0.86", "Si 3.13 1.20 -0.79", "Si 5.16 -1.13 -0.76", "Si 1.29 -5.55 -2.06", "Si 4.04 -2.77 -2.03", "Si -0.02 1.37 -3.38", "Si -4.12 -0.01 -2.07", "Si -1.37 -2.94 -2.02", "Si -1.48 2.74 -2.15", "Si 2.62 -1.42 -3.35", "Si -4.80 3.45 -0.87", "F 5.84 -1.77 0.53", "F 2.60 2.04 0.45", "Si 4.26 2.68 -2.14", "Si -2.32 -4.75 -0.87", "F -5.27 3.87 0.60", "Si -2.70 -1.44 -3.30", "F -2.83 -4.43 0.61"]}, "run_times": ["the ground state of a slab in VASP, in PBEsol and then r²SCAN, with its answer to a field (85 atoms): 546 s on 16 vCPUs (AMD EPYC).", "the ground state of a slab in VASP, in PBEsol and then r²SCAN and then HSE06 (85 atoms): 728 s on 16 vCPUs (Intel Xeon).", "a core hole of a slab in VASP, in PBEsol and then r²SCAN, 8 runs (85 atoms): 254 to 439 s each on 16 vCPUs (AMD EPYC, Intel Xeon).", "a core hole of a slab in VASP, in PBEsol and then r²SCAN and then HSE06, 8 runs (85 atoms): 344 to 762 s each on 16 vCPUs (AMD EPYC, Intel Xeon)."]}